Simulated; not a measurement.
{"formula": "La2Ni3AgGe4", "space_group": "P-4m2", "property": "optical response and colour of a metal", "method": {"name": "r²SCAN", "program": "dft", "known_error": "In our tests on 21 metals, its reflectance near 633 nm missed the measured one by 4 percentage points in the median, but by 19 to 28 in copper, TiN and AuAl₂, and in an earlier test by 38 in VN."}, "notes": ["The spectrum is that of independent particles, without local fields or spin–orbit coupling. The free electrons' damping isn't calculated, but taken as 0.1 eV. The transitions between bands are smeared by 0.1 eV, and their lifetimes, which would smooth peaks and dips, are left out.", "A reflectance is a flat surface's at normal incidence, and the colour is that of its mirror reflection in daylight. They and ε are means over polarisations. The film is free-standing and has that mean ε, and the sunlight is AM1.5G. The sphere is far smaller than the wavelength, and a value for a range is a mean over photon energy.", "r²SCAN misplaces the f levels of La, so the transitions from or to them are unreliable.", "The lowest plasmon is taken as the first energy at which ε₁ rises through zero with an ε₂ under 2, or under 5 if that zero is sharp. The strongest peak of energy loss can lie far higher. Over 8 eV ε₁ often grazes zero, so the plasmon can be many eV wide, and another zero could have counted. Its energy hasn't been tested against measurement."], "values": {"unscreened_plasma_energy_of_free_electrons_eV": 4.5, "least_unscreened_plasma_energy_over_polarisations_eV": 3.7, "polarisation_of_plasmon_and_onset": "across c", "lowest_plasmon_eV": 14.8, "interband_onset_eV": null, "reflectance_percent": {"450 nm": 42, "550 nm": 46, "633 nm": 45, "650 nm": 45}, "permittivity_at_633_nm": {"ε1": 1.2, "ε2": 13}, "interband_ε2": {"0.5 eV": 49, "0.75 eV": 38, "1 eV": 29, "1.25 eV": 20, "1.5 eV": 16, "2 eV": 13, "3 eV": 11, "5 eV": 9.2}, "colour_CIELAB": {"L*": 73, "a*": -2, "b*": 4, "C*": 5}, "sunlight_absorbed_by_an_opaque_piece_percent": 45, "daylight_through_a_10_nm_film_percent": 32, "width_of_hyperbolic_range_eV": 0.0, "absorption_of_a_small_sphere_in_water_um2_per_um3": {"400 to 700 nm": 19, "700 to 1350 nm": 7.6}, "mean_interband_ε2_from_800_to_2500_nm": 28}, "structure": {"cell": {"a": 4.256, "c": 9.91}, "sites": [["La", "2g", 0, 0.5, 0.2571], ["Ni", "1a", 0, 0, 0], ["Ni", "2g", 0, 0.5, 0.6143], ["Ag", "1b", 0.5, 0.5, 0], ["Ge", "1c", 0.5, 0.5, 0.5], ["Ge", "1d", 0, 0, 0.5], ["Ge", "2g", 0, 0.5, 0.8566]], "relaxed_in": "r²SCAN", "starting_structure": "a calculated one from the Alexandria database"}, "ground_state": {"method": "r²SCAN", "program": "dft", "energy_above_hull_meV_per_atom": 43, "magnetic_order": "none"}, "notes_on_the_results": {"notes": ["The free electrons' plasma energy is 4.50 eV (4.8 across c and 3.7 along c). The plasmon is given for light polarised across c, where the crystal conducts best. That polarisation's ε₁ first rises through zero at 1.83 eV, but with an ε₂ of 14 that is too damped to count as a plasmon. The lowest zero that is sharp, or has little loss, is the plasmon at 14.80 eV.", "Up to 8 eV, the mean ε₂ of the transitions between bands has a local peak of 13 at 4.2 eV. For light polarised across c, the ε₂ of the transitions between bands is already over 1 at 0.3 eV, the lowest energy that is looked at, so no onset is given. A clear window, in which it stays under 1 just above the plasmon, is looked for only where the plasmon lies under 5 eV.", "At 633 nm, depending on the polarisation, it reflects 46% across c and 42% along c, a contrast of 4 points.", "The absorption of a small sphere of it in water has no strong, clear peak between 0.5 and 5 eV, but rises to 55 μm² per μm³ by 5 eV. The sphere's plasmon needs ε₁ near −3.5 and a small ε₂.", "From 5.41 eV to 6.13 eV, ε₁ is negative for one polarisation and positive for another, and that is the widest of several such stretches. But to count as hyperbolic it has to be larger in size than ε₂ in both, and no such range is 0.05 eV wide. Within that stretch it comes nearest at 5.68 eV, where ε is −1.4 + 7.7i across c and 0.76 + 7.1i along c."]}, "run_times": {"this_property": ["r²SCAN single point with independent-particle optics (10 atoms, 294 k-points, 147-point k-mesh for the optics, 170 bands, k·p interpolation between the k-points): 2.0 min on 4 vCPUs (AMD EPYC)."]}}